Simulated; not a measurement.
{"formula": "C20H24N4O6", "space_group": "P-1", "property": "refractive index and optical absorption", "method": {"name": "r²SCAN+rVV10 by independent particles, moved to HSE06's gap, without excitons, local fields, phonons or spin–orbit coupling", "program": "dft", "known_error": "In our tests on three crystals of molecules or rare-gas atoms the refractive index was 6 to 9% too high, partly because their relaxed cells are denser than the measured ones."}, "notes": ["Local fields, which are strong in a molecule or a molecular ion, would lower the index most along its bonds, and can halve the birefringence, though they hardly changed a carbonate's.", "The onsets rest on HSE06's gap, which is too narrow in such crystals, and leave out excitons, which lower a real edge and so take back much of that error, or reverse it. In our two tests, that gap lay 0.3 and 0.4 eV above the measured edge of absorption.", "The remaining notes are on the crystal's structure and ground state.", "In a crystal of molecules, the gap in r²SCAN+rVV10 was typically 35 to 45% narrower than by G₀W₀ in our tests."], "structure": {"cell": {"a": 4.99, "b": 6.818, "c": 14.5, "alpha": 79.43, "beta": 88.99, "gamma": 81.15}, "sites": [["C", "2i", 0.0287, 0.2428, 0.0845], ["C", "2i", 0.0674, 0.4329, 0.7161], ["C", "2i", 0.0922, 0.4309, 0.0253], ["C", "2i", 0.0714, 0.2409, 0.7681], ["C", "2i", 0.2541, 0.7619, 0.6846], ["C", "2i", 0.2583, 0.5484, 0.7361], ["C", "2i", 0.3356, 0.7868, 0.4231], ["C", "2i", 0.4156, 0.7707, 0.5238], ["C", "2i", 0.4401, 0.2685, 0.8549], ["C", "2i", 0.4472, 0.4635, 0.8071], ["H", "2i", 0.0786, 0.8526, 0.2423], ["H", "2i", 0.0849, 0.5064, 0.3383], ["H", "2i", 0.0171, 0.7908, 0.561], ["H", "2i", 0.0893, 0.8578, 0.7131], ["H", "2i", 0.1163, 0.8058, 0.4137], ["H", "2i", 0.2279, 0.9515, 0.8921], ["H", "2i", 0.3016, 0.4538, 0.0285], ["H", "2i", 0.4146, 0.9147, 0.3811], ["H", "2i", 0.4022, 0.45, 0.1755], ["H", "2i", 0.4139, 0.8027, 0.0898], ["H", "2i", 0.4444, 0.8132, 0.6972], ["H", "2i", 0.4295, 0.6504, 0.3987], ["O", "2i", 0.1839, 0.1522, 0.1485], ["O", "2i", 0.2008, 0.8123, 0.9358], ["O", "2i", 0.3438, 0.254, 0.451], ["N", "2i", 0.2096, 0.7849, 0.5844], ["N", "2i", 0.2544, 0.1591, 0.836]], "relaxed_in": "r²SCAN+rVV10", "starting_structure": "a measured one from the Crystallography Open Database"}, "values": {"refractive_index_at_long_wavelengths": 1.69, "electronic_permittivity": 2.87, "refractive_index_at_589_nm": 1.73, "refractive_index_at_589_nm_by_polarisation": {"at 39° from c": 1.55, "at 41° from b": 1.76, "at 51° from c": 1.85}, "birefringence_at_long_wavelengths": 0.274, "birefringence_at_589_nm": 0.302, "abbe_number": 30, "onset_of_direct_absorption_at_1_per_μm_eV": 4.63, "onset_above_band_gap_eV": 0.27, "onset_of_direct_absorption_at_10_per_μm_eV": 4.87, "direct_absorption_at_589_nm_per_μm": 0, "efficiency_of_an_ideal_solar_cell_0.5_μm_thick_by_direct_absorption_percent": 0.0}, "ground_state": {"method": "r²SCAN+rVV10", "program": "dft", "energy_above_hull_meV_per_atom": 172, "magnetic_order": "none"}, "notes_on_the_results": {"notes": ["Every transition is moved up by 1.03 eV, which makes the least direct gap 4.43 eV, as in HSE06. The band gap in HSE06 is 4.36 eV, and without phonons nothing is absorbed between the two.", "The transition across r²SCAN+rVV10's least direct gap, at Γ, is forbidden or nearly so: its Kane energy 2|p|²/m is under 0.01 eV. The first transition at that point whose mean Kane energy is 1 eV or more lies 1.29 eV higher.", "Some polarisation reaches 1 per μm at 4.53 eV, and at 5.10 eV all of them do, a spread of 0.57 eV. The first polarisation lies at 47° from b and the last at 32° from b, 79° apart. In between, the strongest absorption falls back to 1.3 per μm, at 4.58 eV.", "Up to 11 eV, the mean ε₂, smoothed by 0.1 eV, has peaks of 3.4 at 5.7 eV, 4.6 at 6.5 eV, 1.5 at 9.3 eV and 1.5 at 9.9 eV.", "The remaining notes are on the crystal's structure and ground state.", "Its volume ends 6% smaller than in the measured structure from which it began. The calculation leaves out thermal and zero-point expansion."]}, "run_times": {"this_property": ["HSE06 single point with band energies (54 atoms, 16 k-points, bands at 5 k-points): 34 s on 16 vCPUs (Intel Xeon).", "r²SCAN+rVV10 single point with independent-particle optics (54 atoms, 40 k-points, 20-point k-mesh for the optics, 202 bands, k·p interpolation between the k-points): 39 s on 16 vCPUs (Intel Xeon).", "r²SCAN+rVV10 single point with independent-particle optics (54 atoms, 40 k-points, 1 k-point for the optics, 74 empty bands): 24 s on 16 vCPUs (Intel Xeon).", "Together these used 26 vCPU-minutes."]}}